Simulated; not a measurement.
{"formula": "Ca6Bi2AsP", "space_group": "P2_1/c", "property": "point defect", "of": {"defect": "Bi on As's site"}, "method": {"name": "HSE06 supercell at one k-point, with the atoms held where r²SCAN+rVV10 left them after a search in PBEsol, and corrected for its size", "program": "VASP 6.6.1, with our DFT code for the band gap and the permittivities, and pydefect 0.10.1 for the correction", "known_error": "This sort of defect wasn't checked systematically, but donors' levels deeper than 0.1 eV were 0.3 eV from measured ones on average, and anion vacancies' 0.5 eV; it binds localised holes less deeply than our study in r²SCAN, by up to 2 eV in the widest gaps."}, "notes": ["Charges from +2 to −2 were calculated, in a supercell of 60 atoms whose images lie 10.9 Å apart. There, at one mean-value k-point, away from Γ, VASP relaxed 17 defect structures with PBEsol, and then, with r²SCAN+rVV10, the best at each charge that the defect held. A relaxation stops, often at its first step in the second functional, once it is predicted to gain under 4 meV more in the first or 8 meV in the second, and that gain is counted. One that runs out of steps may have up to 50 meV left. The size correction (after Kumagai and Oba) uses a static permittivity of 17 to 25 by axis.", "An electron that might trap itself beside it wasn't sought. Only the nearest neighbours are listed, so longer bonds may be left out.", "The remaining notes are on the crystal's structure and ground state.", "Without spin–orbit coupling, the gap in r²SCAN+rVV10 of a compound of Pb, Bi or Po can be far wider than the real one, as it is in PbTe and Bi₂Te₃.", "With spin–orbit coupling a gap in r²SCAN+rVV10 is usually too narrow, so it needn't be nearer the real one than the gap without."], "caution": "Some of these results are doubtful; see the notes after them.", "values": {"host_band_gap_eV": 1.37, "stable_charges": [2, 0], "further_charges_may_be_stable": true, "transition_levels": [{"charges": "+2/0", "above_valence_band_eV": 0.06, "below_conduction_band_eV": 1.31}]}, "structure": {"cell": {"a": 7.514, "b": 7.875, "c": 13.065, "beta": 125.12}, "sites": [["Ca", "4e", 0.1447, 0.0444, 0.2525], ["Ca", "4e", 0.2504, 0.6944, 0.054], ["Ca", "4e", 0.3635, 0.1993, 0.0547], ["Bi", "4e", 0.2678, 0.0653, 0.7499], ["As", "2a", 0, 0, 0], ["P", "2d", 0.5, 0, 0.5]], "relaxed_in": "r²SCAN+rVV10", "starting_structure": "a calculated one from the Alexandria database"}, "ground_state": {"method": "r²SCAN+rVV10", "program": "our DFT code", "energy_above_hull_meV_per_atom": 6, "magnetic_order": "none"}, "notes_on_the_results": {"notes": ["VASP then ran HSE06 on five of the defect's structures and on the perfect cell, with the atoms held. Those are the states that were stable in r²SCAN or might become so, and the hybrid hasn't tested any other charge. The valence-band top is the perfect cell's highest level, moved by r²SCAN's step from its k-point to the true top, and the gap of 1.4 eV is HSE06's by our DFT code. These values leave out spin–orbit coupling, which narrows the ground state's gap by 0.28 eV.", "As the Fermi level rises through the gap, the defect's charge goes from +2 to 0. (+2/0) lies 0.06 eV above the valence-band top and 1.31 eV below the conduction-band bottom. It takes more than one electron at once, but there the charge +1 lies 0.02 eV higher, so near that a negative U isn't shown. No negative state was found to be stable in the gap (though the crossing (0/−1) lies only 0.47 eV inside the conduction band).", "Counting from the valence-band top, the study from r²SCAN+rVV10's energies, in the same gap, has (+1/0) at 0.12 eV. That study's energy at a charge of +1 isn't plain r²SCAN's, whose self-interaction tends to spread a carrier. The trapped hole's energy is taken from its orbital, as calculated in the same structure without that carrier.", "At a charge of 0, it has 6 Ca at 3.04 Å, where As had 6 Ca at 2.84 to 2.88 Å. At a charge of +2, it has 6 Ca at 3.07 to 3.13 Å and 1 Bi at 3.57 Å, where As had 6 Ca at 2.84 to 2.88 Å, and 2 Bi atoms have moved 0.6 to 0.7 Å towards the defect's site.", "At a charge of +2 at least one starting structure didn't settle, or rearranged the whole cell, and is left out. That near the valence-band top, and at so high a charge, (+2/0) may not lie in the gap at all, given the error of the correction for the cell's size."]}, "run_times": {"this_property": ["Our DFT code, r²SCAN single point (20 atoms, 18 k-points): 19 s on 4 vCPUs (AMD EPYC).", "Our DFT code, r²SCAN single point (20 atoms, 72 k-points): 20 s on 16 vCPUs (AMD EPYC).", "Our DFT code, r²SCAN single point with band energies (20 atoms, 18 k-points, bands at 53 k-points): 23 s on 16 vCPUs (AMD EPYC).", "Our DFT code, r²SCAN single point with band energies (20 atoms, 18 k-points, bands at 5 k-points): 26 s on 4 vCPUs (AMD EPYC).", "Our DFT code, HSE06 single point (20 atoms, 24 k-points): 3.4 min on 32 vCPUs (Intel Xeon).", "Our DFT code, r²SCAN single point with band energies (20 atoms, 36 k-points, bands at 4 k-points): 7 s on 16 vCPUs (AMD EPYC).", "Our DFT code, r²SCAN DFPT Γ-point phonons, permittivity and Born charges with their ground state (20 atoms, 36 k-points, further k-points of its own for the field's response): 4.8 min on 16 vCPUs (Intel Xeon).", "pydefect, finite-size charge corrections, 25 runs: 1 to 4 s each on 4 vCPUs, summing to 54 s.", "Its runs, timed or not, include those on the perfect crystal, and the semilocal search for the defect's structures."]}}